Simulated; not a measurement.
{"formula": "Mg2Si2AsP3", "space_group": "C2", "property": "point defect", "of": {"defect": "As on P's site", "site": ["P", "4c", 0.2502, 0.2594, 0.7063]}, "method": {"name": "HSE06 supercell at one k-point, with the atoms held where r²SCAN left them after a search in PBEsol, and corrected for its size", "program": "VASP 6.6.1, with our DFT code for the band gap and the permittivities, and pydefect 0.10.1 for the correction", "known_error": "This sort of defect wasn't checked systematically, but donors' levels deeper than 0.1 eV were 0.3 eV from measured ones on average, and anion vacancies' 0.5 eV."}, "notes": ["VASP then ran HSE06 on one of the defect's structures and on the perfect cell, with the atoms held. Those are the states that were stable in r²SCAN or might become so, and the hybrid hasn't tested any other charge. The valence-band top is the perfect cell's highest level, moved by r²SCAN's step from its k-point to the true top, and the gap of 1.9 eV is HSE06's by our DFT code.", "An electron that might trap itself beside it wasn't sought. Only the nearest neighbours are listed, so longer bonds may be left out.", "The remaining notes are on the crystal's structure and ground state.", "The gap in r²SCAN is typically 20 to 30% too narrow, by our tests."], "structure": {"cell": {"a": 11.771, "b": 5.752, "c": 5.788, "beta": 118.86}, "sites": [["Mg", "4c", 0.129, 0, 0.8723], ["Si", "4c", 0.127, 0.512, 0.3821], ["As", "2a", 0, 0.2937, 0], ["P", "2b", 0, 0.7171, 0.5], ["P", "4c", 0.2502, 0.2594, 0.7063]], "relaxed_in": "r²SCAN", "starting_structure": "a calculated one from the Open Quantum Materials Database"}, "values": {"host_band_gap_eV": 1.93, "stable_charges": [0], "transition_levels": []}, "ground_state": {"method": "r²SCAN", "program": "our DFT code", "energy_above_hull_meV_per_atom": 3, "magnetic_order": "none"}, "notes_on_the_results": {"notes": ["Charges from +2 to −2 were calculated, in a supercell of 48 atoms whose images lie 10.5 Å apart. There, at one mean-value k-point, away from Γ, VASP relaxed 14 defect structures with PBEsol, and then, with r²SCAN, the best at each charge that the defect held. A relaxation stops, often at its first step in the second functional, once it is predicted to gain under 4 meV more in the first or 8 meV in the second, and that gain is counted. One that runs out of steps may have up to 50 meV left. The size correction (after Kumagai and Oba) uses a static permittivity of 10.2 to 10.6 by axis. Of two sites it is on the one that is lowest at a charge of 0, by 0.03 eV in PBEsol. Its other charges were started only there, and on another site its levels may differ.", "The defect is neutral at every Fermi level, with no level found in the gap. No positive state was found to be stable in the gap. No negative state was found to be stable in the gap.", "Counting from the valence-band top, the study from r²SCAN's energies, in the same gap, has no level in the gap.", "At a charge of 0, it has 2 Si at 2.35 Å and 2 Mg at 2.61 Å, where P had 2 Si at 2.26 Å and 2 Mg at 2.55 Å."]}, "run_times": {"this_property": ["Our DFT code, r²SCAN single point (8 atoms, 60 k-points): 11 s on 4 vCPUs (AMD EPYC).", "Our DFT code, HSE06 single point with band energies (8 atoms, 60 k-points, bands at 4 k-points): 62 s on 16 vCPUs (AMD EPYC).", "Our DFT code, r²SCAN single point with band energies (8 atoms, 5×5×5 k-mesh, bands at 4 k-points): 10 s on 4 vCPUs (AMD EPYC).", "Our DFT code, r²SCAN DFPT Γ-point phonons, permittivity and Born charges with their ground state (8 atoms, 96 k-points, further k-points of its own for the field's response): 38 s on 16 vCPUs (AMD EPYC).", "pydefect, finite-size charge corrections, 13 runs: 2 to 3 s each on 4 vCPUs (AMD EPYC), summing to 34 s.", "Its runs, timed or not, include those on the perfect crystal, and the semilocal search for the defect's structures."]}}